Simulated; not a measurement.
{"formula": "LiGdS2", "space_group": "R-3m", "property": "Bader charges", "method": {"name": "r²SCAN, with Bader's analysis of the density", "program": "our DFT code", "known_error": "In our tests on over 100 crystals, our DFT code's and VASP's mean charges of an element differed by 0.01 e in the median, and by about 0.3 e at most, in perchlorates, where our DFT code's match a calculation with all the electrons."}, "notes": ["A Bader charge is not an oxidation state: in a salt it's usually smaller, and in an alloy it also counts how the atoms share the space.", "Our own script averages the atoms' charges, and gives any maximum of the density on a bond between two like atoms of a non-metal or metalloid to those atoms.", "The remaining notes are on the crystal's structure and ground state.", "The gap in r²SCAN is typically 20 to 30% too narrow, by our tests.", "r²SCAN can choose the wrong magnetic order, or give one to a crystal that really has none."], "values": {"mean_charges_e": {"Li": 0.91, "Gd": 1.92, "S": -1.42}, "mean_basin_volumes_Å3": {"Li": 4.0, "Gd": 16.3, "S": 31.7}}, "structure": {"cell": {"a": 3.955, "c": 18.542}, "sites": [["Li", "3a", 0, 0, 0], ["Gd", "3b", 0, 0, 0.5], ["S", "6c", 0, 0, 0.2504]], "relaxed_in": "r²SCAN", "starting_structure": "a calculated one from the Materials Project"}, "ground_state": {"method": "r²SCAN", "program": "our DFT code", "energy_above_hull_meV_per_atom": 0, "magnetic_order": "antiferromagnetic"}, "run_times": {"this_property": ["Our DFT code, r²SCAN single point with Bader charges (8 atoms, 250 k-points, spin-polarised): 12 s on 16 vCPUs (Intel Xeon)."]}}